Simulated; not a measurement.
{"formula": "ZnWO4", "space_group": "P2_1/c", "property": "band gap", "method": {"name": "HSE06, without phonons or spin–orbit coupling, but for the values that name the coupling", "program": "dft", "known_error": "In our tests on 25 oxides of early transition metals to which it gave 2 to 4 eV, HSE06 missed the measured gap, mostly an edge of absorption, by 0.4 eV on average, and was usually too wide."}, "notes": ["The change that spin–orbit coupling makes to the gap is from HSE06 made self-consistent with it.", "Coordinates of k are in the reciprocal axes of the conventional cell."], "caution": "The crystal's structure or ground state is in some doubt; see the notes after the results.", "structure": {"cell": {"a": 5.543, "b": 4.673, "c": 5.565, "beta": 112.39}, "sites": [["Zn", "2a", 0, 0, 0], ["W", "2d", 0.5, 0, 0.5], ["O", "4e", 0.1815, 0.1894, 0.3835], ["O", "4e", 0.3667, 0.7208, 0.6833]], "relaxed_in": "r²SCAN", "starting_structure": "a calculated one from the Alexandria database"}, "values": {"band_gap_eV": 2.03, "gap_type": "direct", "valence_top_at": "zone-boundary point k = (0.5, 0, 0)", "conduction_bottom_at": "zone-boundary point k = (0.5, 0, 0)", "least_direct_gap_eV": 2.03, "band_gap_with_spin_orbit_eV": 2.03, "least_direct_gap_with_spin_orbit_eV": 2.03}, "ground_state": {"method": "r²SCAN", "program": "dft", "energy_above_hull_meV_per_atom": 105, "band_gap_eV": 1.09, "band_gap_with_spin_orbit_eV": 1.08, "magnetic_order": "none"}, "notes_on_the_results": {"notes": ["The remaining notes are on the crystal's structure and ground state.", "The crystal lies 105 meV per atom above another structure of this formula, a measured one (COD 1520641) in space group P2/c."]}, "run_times": {"this_property": ["HSE06 single point with band energies, 2 runs (12 atoms): 11 s (30 k-points, bands at 1 k-point) and 16 s (126 k-points, bands at 3 k-points) on 16 vCPUs (AMD EPYC).", "HSE06+SOC single point with band energies (12 atoms, 30 k-points, bands at 1 k-point): 54 s on 16 vCPUs (AMD EPYC).", "Together these used 22 vCPU-minutes."]}}